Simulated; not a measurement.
{"formula": "SrSiO3", "space_group": "P-1", "property": "vacancy", "of": {"defect": "O vacancy", "site": ["O", "2i", 0.2342, 0.8939, 0.622], "charge": 0}, "method": {"name": "r²SCAN supercell, relaxed in a fixed cell", "program": "dft", "known_error": "In 25 pure metals the vacancy's energy was 0.3 eV from the measured one on average and up to 1.1 eV off, and O's in twelve oxides 0.8 eV and up to 1.9; no alloy or metallic compound was checked, and of magnetic compounds only two oxides, whose O vacancies were 0.3 and 0.9 eV too high."}, "notes": ["It is in a supercell of 90 atoms that repeats every 11.0 Å.", "In the compound the chemical potential of O is at most its element's, and wherever it is lower, the vacancy costs less by as much.", "Only the neutral defect was calculated, though in a crystal with a gap a charged one may cost less.", "An element's sites are numbered in the order in which the structure lists them.", "The remaining notes are on the crystal's structure and ground state.", "A real form can lie above another if it is made at high pressure or temperature. DFT can also misrank two forms, as r²SCAN puts rutile above anatase, and hcp Co above bcc.", "The gap in r²SCAN is typically 20 to 30% too narrow, by our tests."], "caution": "The crystal's structure or ground state is in some doubt; see the notes after the results.", "values": {"formation_energy_with_its_atom_put_in_its_element_eV": 5.96, "the_same_with_no_atom_moved_eV": 6.53, "element_as": "O₂ molecules", "change_of_net_moment_muB": 0.0}, "structure": {"cell": {"a": 6.944, "b": 6.957, "c": 9.705, "alpha": 69.54, "beta": 83.24, "gamma": 75.49}, "sites": [["Sr", "2i", 0.0789, 0.4124, 0.3373], ["Sr", "2i", 0.2402, 0.251, 0.9976], ["Sr", "2i", 0.4127, 0.7704, 0.349], ["Si", "2i", 0.0445, 0.0179, 0.7044], ["Si", "2i", 0.2691, 0.7698, 0.9786], ["Si", "2i", 0.3849, 0.6636, 0.7071], ["O", "2i", 0.0318, 0.7413, 0.3943], ["O", "2i", 0.1335, 0.6034, 0.0554], ["O", "2i", 0.1363, 0.1009, 0.2611], ["O", "2i", 0.1373, 0.9937, 0.862], ["O", "2i", 0.2342, 0.8939, 0.622], ["O", "2i", 0.2731, 0.4756, 0.7377], ["O", "2i", 0.3822, 0.8371, 0.0824], ["O", "2i", 0.4254, 0.3718, 0.4004], ["O", "2i", 0.4403, 0.6866, 0.8612]], "relaxed_in": "r²SCAN", "starting_structure": "a calculated one from the Materials Project"}, "ground_state": {"method": "r²SCAN", "program": "dft", "energy_above_hull_meV_per_atom": 16, "magnetic_order": "none"}, "notes_on_the_results": {"notes": ["Of the sites that DFT relaxed, the cheapest is O5.", "Relaxing moves the nearest atoms: 2 Si by 0.19 Å inwards on average. The only distance that shortens by 0.4 Å or more, to under 3.6 Å, is Si–Si, from 2.95 to 2.50 Å.", "The crystal's gap in r²SCAN is 5.15 eV, and the vacancy leaves 2.0 electrons in it, about 0.8 eV above the valence band.", "A learned potential (PET-OMat) gave DFT its first guesses, and found no other low minimum by pushing the atoms around this vacancy. From the undistorted crystal, DFT reached the same energy. Also relaxed: O6, 0.01 eV higher (its largest move is Si's 0.21 Å and its highest filled level lies about 2.0 eV above the valence band); O2, 0.01 eV higher (its largest move is Si's 0.13 Å and its highest filled level lies about 2.0 eV above the valence band); O9, 0.02 eV higher (its largest move is O's 0.30 Å, its shortest new contact is Si–Si at 2.52 Å and its highest filled level lies about 0.9 eV above the valence band); O7, 0.04 eV higher; O1, 0.07 eV higher; O8, 0.07 eV higher; O4, 0.15 eV higher; O3, 0.17 eV higher.", "The remaining notes are on the crystal's structure and ground state.", "The crystal lies 16 meV per atom above another structure of this formula, a measured one (COD 2006166) in space group C2/c."]}, "run_times": {"this_property": ["The learned potential PET-OMat, relaxations of a supercell with a vacancy (89 atoms, 9 defect positions): 2.2 min on 16 vCPUs (Intel Xeon).", "r²SCAN relaxation in a fixed cell, 12 runs (8 k-points): from 42 s (89 atoms, 6 steps) to 67 s (89 atoms, 8 steps) on 16 vCPUs (AMD EPYC), summing to 10 min.", "r²SCAN single point, 41 runs: from 6 s (30 atoms, 24 k-points) to 1.7 min (89 atoms, 8 k-points, spin-polarised) on 16 vCPUs (AMD EPYC), summing to 32 min.", "Together these used 12 vCPU-hours.", "Its runs, timed or not, include those on the perfect crystal, but not any shared ones behind its element's energy."]}}